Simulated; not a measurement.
{"formula": "TmCo3P2", "space_group": "Pmmn", "property": "Bader charges", "method": {"name": "r²SCAN, with Bader's analysis of the density", "program": "our DFT code", "known_error": "In our tests on ten compounds of lanthanides with 4f in the core, our DFT code's charge on the lanthanide was 0.03 to 0.08 e higher than VASP's, and no other element's differed by more."}, "notes": ["Sites are numbered by element in the order of the structure's list, and are given only where an element's atoms differ by 0.05 e or more.", "A Bader charge is not an oxidation state: in a salt it's usually smaller, and in an alloy it also counts how the atoms share the space.", "Our own script averages the atoms' charges, and gives any maximum of the density on a bond between two like atoms of a non-metal or metalloid to those atoms.", "Electrons between the atoms, as in an electride, count as an atom's unless the density has a maximum there.", "The remaining notes are on the crystal's structure and ground state.", "Tm is calculated as trivalent, with its 4f electrons held in the core, so their moment and levels are left out. Its PAW file is pslibrary's, regenerated with an added f projector that was set by agreement with VASP.", "r²SCAN puts the magnetic metals Cr, Fe and Co too low in energy beside many of their compounds, so one that has been made can seem unstable, most of all where that element is among its competing phases.", "r²SCAN can give a metal moments that are too large, or that the real one lacks, and can choose the wrong order."], "structure": {"origin_choice": 2, "cell": {"a": 3.652, "b": 10.369, "c": 12.022}, "sites": [["Tm", "2a", 0.25, 0.25, 0.022], ["Tm", "4e", 0.25, 0.068, 0.2939], ["Co", "2a", 0.25, 0.25, 0.487], ["Co", "2b", 0.25, 0.75, 0.3438], ["Co", "2b", 0.25, 0.75, 0.7969], ["Co", "4e", 0.25, 0.1292, 0.7905], ["Co", "4e", 0.25, 0.5469, 0.069], ["Co", "4e", 0.25, 0.5832, 0.5052], ["P", "2b", 0.25, 0.75, 0.1551], ["P", "2b", 0.25, 0.75, 0.6187], ["P", "4e", 0.25, 0.0957, 0.6075], ["P", "4e", 0.25, 0.5618, 0.884]], "relaxed_in": "r²SCAN", "starting_structure": "a calculated one from the Materials Project"}, "values": {"mean_charges_e": {"Tm": 1.66, "Co": -0.01, "P": -0.82}, "charges_of_unlike_sites_e": {"Co1": 0.01, "Co2": 0.4, "Co3": -0.54, "Co4": 0.05, "Co5": -0.03, "Co6": 0.03, "P1": -0.84, "P2": -0.83, "P3": -0.73, "P4": -0.91}, "mean_basin_volumes_Å3": {"Tm": 13.2, "Co": 11.1, "P": 14.8}}, "ground_state": {"method": "r²SCAN", "program": "our DFT code", "energy_above_hull_meV_per_atom": 1, "magnetic_order_without_4f_moments": "ferromagnetic"}, "run_times": {"this_property": ["Our DFT code, r²SCAN single point with Bader charges (36 atoms, 224 k-points, spin-polarised): 4.3 min on 16 vCPUs (AMD EPYC)."]}}